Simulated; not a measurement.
{"formula": "ScAlO3", "space_group": "Pnma", "property": "relaxed structure and ground state", "method": {"name": "r²SCAN0", "program": "dft", "in_general": "The crystal is relaxed with density functional theory in a plane-wave PAW code, using r²SCAN0, a hybrid of r²SCAN with a quarter of exact exchange, with spin. DFT starts from a learned potential's guess (PET-MAD or PET-OMat) where that lies near the starting structure, and from the starting structure too where the guess goes far. A few collinear magnetic orders are tried wherever a moment survives, and the relaxation keeps the starting symmetry unless such an order lowers it. All this is at 0 K, for perfectly ordered crystals, without zero-point energy, spin–orbit coupling, a Hubbard U or long-range dispersion forces. Here r²SCAN relaxes each crystal first and searches its magnetic orders. r²SCAN0 then relaxes it again on a coarser k-mesh, and its energy is corrected to the usual mesh by the change that r²SCAN shows between the two. In HSE06, where we tested it, that leaves an error of about 2 meV per atom in an insulator, and up to 20 in a metal. Where both functionals give a crystal no moments and a gap of over 0.15 eV, and r²SCAN shows that the coarser mesh displaces its structure, that is corrected in the same way."}, "structure": {"cell": {"a": 5.196, "b": 7.161, "c": 4.903}, "sites": [["Sc", "4c", 0.0701, 0.25, 0.4785], ["Al", "4a", 0, 0, 0], ["O", "4c", 0.4557, 0.25, 0.6199], ["O", "8d", 0.1946, 0.5613, 0.6913]], "relaxed_in": "r²SCAN0", "starting_structure": "a measured one from the Crystallography Open Database", "before_relaxation": {"space_group": "Pnma", "cell": {"a": 5.231, "b": 7.2, "c": 4.936}, "sites": [["Sc", "4c", 0.0701, 0.25, 0.4794], ["Al", "4a", 0, 0, 0], ["O", "4c", 0.455, 0.25, 0.6201], ["O", "8d", 0.1941, 0.5611, 0.6909]]}}, "values": {"volume_Å3_per_atom": 9.12, "density_g_per_cm3": 4.37, "formation_energy_eV_per_atom": -3.658, "band_gap_eV": 7.77, "least_direct_gap_eV": 7.97, "magnetic_order": "none"}, "measured": ["Measured at 293 K: a = 5.231 Å, b = 7.200 Å and c = 4.936 Å (Yamanaka et al., Journal of Mineralogical and Petrological Sciences 95, 182, 2000; COD 1544886). The relaxed volume is 1.9% smaller. In the measured cell, the relaxed fractional coordinates put every atom within 0.01 Å of its measured place."], "notes_on_the_results": {"notes": ["Relaxed ScAlO₃: space group Pnma, 20 atoms in the primitive cell, 9.12 Å³ per atom, 4.37 g/cm³", "Neighbours: Sc has 8 O at 2.06 to 2.54 Å [1 more O at 2.99 Å]. Al has 6 O (2 at 1.87, 2 at 1.89 and 2 at 1.90 Å) [AlO₆ octahedron]. O1 has 2 Al at 1.90 Å and 2 Sc at 2.06 and 2.12 Å. O2 has 2 Al at 1.87 and 1.89 Å (143° apart) and 3 Sc (1 at 2.10, 1 at 2.30 and 1 at 2.54 Å). The shortest Sc–Al distance is 2.86 Å, Sc–Sc 3.43 Å and Al–Al 3.57 Å.", "Formation energy: −3.658 eV per atom, from hcp Sc (space group P6_3/mmc, ferromagnetic in the lowest state that our search found in r²SCAN0, unlike the real metal), fcc Al (space group Fm-3m) and O₂ molecules.", "Magnetism: no moments.", "r²SCAN had relaxed the crystal to 9.28 Å³ per atom.", "Band gap (r²SCAN0): 7.77 eV, indirect, from Γ to a point near k = (0, 0, 0.43). The least direct gap is 7.97 eV, at Γ. On this structure r²SCAN's gap is 5.22 eV, and its least direct gap is 5.42 eV. Here k is in the reciprocal axes of the conventional cell."]}, "run_times": {"this_calculation": ["r²SCAN single point, 4 runs (20 atoms): from 5 s (24 k-points) to 29 s (72 k-points, spin-polarised) on 4 vCPUs, summing to 74 s.", "r²SCAN relaxation (20 atoms, 72 k-points, 7 steps): 18 s on 16 vCPUs (AMD EPYC).", "r²SCAN0 relaxation (20 atoms, 24 k-points, 6 steps): 8.0 min on 16 vCPUs (Intel Xeon).", "r²SCAN single point with band energies (20 atoms, 72 k-points, bands at 90 k-points): 8 s on 16 vCPUs (Intel Xeon).", "r²SCAN single point with band energies (20 atoms, 72 k-points, bands at 30 k-points): 8 s on 4 vCPUs (AMD EPYC).", "r²SCAN0 single point with band energies (20 atoms, 36 k-points, bands at 4 k-points): 23 s on 16 vCPUs (AMD EPYC).", "Together these used 2.4 vCPU-hours."]}}